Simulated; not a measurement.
{"formula": "NaNO2", "space_group": "Imm2", "property": "relaxed structure and ground state", "method": {"name": "BLYP", "program": "dft", "in_general": "The crystal is relaxed with density functional theory in a plane-wave PAW code, using BLYP, a GGA functional, with spin. DFT starts from a learned potential's guess (PET-MAD or PET-OMat) where that lies near the starting structure, and from the starting structure too where the guess goes far. A few collinear magnetic orders are tried wherever a moment survives, and the relaxation keeps the starting symmetry unless such an order lowers it. All this is at 0 K, for perfectly ordered crystals, without zero-point energy, spin–orbit coupling, a Hubbard U or long-range dispersion forces."}, "structure": {"cell": {"a": 3.698, "b": 5.491, "c": 5.654}, "sites": [["Na", "2a", 0, 0, 0], ["N", "2a", 0, 0, 0.4611], ["O", "4d", 0, 0.1948, 0.5829]], "relaxed_in": "BLYP", "starting_structure": "a measured one from the Crystallography Open Database", "before_relaxation": {"space_group": "Imm2", "cell": {"a": 3.502, "b": 5.379, "c": 5.521}, "sites": [["Na", "2a", 0, 0, 0], ["N", "2a", 0, 0, 0.4656], ["O", "4d", 0, 0.1965, 0.5883]]}}, "values": {"volume_Å3_per_atom": 14.35, "density_g_per_cm3": 2.0, "formation_energy_eV_per_atom": -0.865, "band_gap_eV": 2.52, "least_direct_gap_eV": 2.68, "magnetic_order": "none"}, "measured": ["Measured at 30 K: a = 3.502 Å, b = 5.379 Å and c = 5.521 Å (Gohda et al., Acta Crystallographica B, 2000; COD 2101996). The relaxed volume is 10.4% larger. In the measured cell, the relaxed fractional coordinates put every atom within 0.03 Å of its measured place."], "notes_on_the_results": {"notes": ["Relaxed NaNO₂: space group Imm2, 4 atoms in the primitive cell, 14.35 Å³ per atom, 2.00 g/cm³", "Neighbours: Na has 6 O (4 at 2.54 and 2 at 2.59 Å) and 1 N at 2.61 Å [1 more N at 3.05 Å]. N has 2 O at 1.27 Å (114° apart) and 1 Na at 2.61 Å. O has 1 N at 1.27 Å and 3 Na (2 at 2.54 and 1 at 2.59 Å). The shortest Na–Na distance is 3.70 Å.", "Formation energy: −0.865 eV per atom, from bcc Na (space group Im-3m), N₂ molecules and O₂ molecules.", "Magnetism: no moments survive from a start with parallel spins.", "Band gap (BLYP): 2.52 eV, indirect, from the zone-boundary point k = (0.5, 0.5, 0.5) to a point near k = (0.43, 0, 0). The least direct gap is 2.68 eV, at the zone-boundary point k = (0.5, 0, 0.5). Here k is in the reciprocal axes of the conventional cell."]}, "run_times": {"this_calculation": ["The learned potential PET-MAD, first guess at the structure, which DFT may not use (4 atoms): 13 s on 4 vCPUs (Intel Xeon).", "BLYP single point, 2 runs (4 atoms): 2 s (640 k-points) and 3 s (180 k-points, spin-polarised) on 4 vCPUs (AMD EPYC).", "BLYP relaxation (4 atoms, 180 k-points, 10 steps): 8 s on 4 vCPUs (AMD EPYC).", "BLYP single point with band energies, 3 runs (4 atoms, 144 k-points): from 1 s (bands at 53 k-points) to 5 s (bands at 184 k-points) on 4 vCPUs, summing to 7 s.", "Together these used 2.2 vCPU-minutes."]}}